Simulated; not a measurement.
{"material": "amorphous SiO₂/largely crystalline HfO₂ with an oxide layer of 75% Zr and 25% Sr", "family": "dipole layers between amorphous silica and largely crystalline hafnia", "design": {"dopant": "Sr", "codopant": "Zr", "share": 75}, "added_cations_1e14_per_cm2": {"Sr": 1.81, "Zr": 5.44}, "method": "Learned potentials made this structure. NEP89 quenched the two films, and PET-MAD relaxed them, and then, with every mass set to 25 u, melted the middle of the stack at 5000 K, held it at 3200 K for 4.5 ps, cooled it to 1400 K in 9 ps and then to 100 K, and relaxed it. r²SCAN at 500 eV (PAW, Γ point, dipole correction) then relaxed it for up to 12 steps, towards 0.12 eV/Å. Atoms tagged 0 stayed where the potentials put them, and those tagged 2 moved as one body. The undoped stacks' and crystalline oxides' values were calculated beforehand in the DFT code, with the same PAW files. A threshold shift is the vacuum step of a blank, which is the same stack with a layer of HfO₂, less this stack's.", "check_against_measurements": "This method missed its check: for six elements, differences between mean shifts were 0.32 V off, where 0.25 was allowed and predicting no change gives 0.44. That supports a large change's direction, and not its size. The other quantities are unchecked. Measured with Sr alone, in other stacks: the most negative of five caps of unknown dose (Kirsch et al., Applied Physics Letters, 2008), whose shifts were 0.25 to 0.6 V in size (Sivasubramani et al., VLSI Symposium 2007). No measured shift was compared for Zr.", "limits": "There is no silicon channel, gate metal or fixed charge, and the layer was put at the interface by hand. The potentials have no explicit long-range electrostatics. PET-MAD's energies favour large dipoles more than r²SCAN's do, so it probably exaggerates differences between layers. The slab's free faces can set its gap. The melt's height is fixed by an assumed volume for each oxide, which the added thickness mostly repeats.", "note": "This is one small glass. Its step scatters from glass to glass by 0.6 to 1.2 V, depending on the layer, so only the mean of many is a prediction. A state's shares are as the DFT code divides it among the atoms, and another division would give other shares.", "zero_of_the_shifts": "The blank only adds HfO₂ to HfO₂, which should shift nothing, yet its vacuum step lies 0.26 ± 0.05 V from that of the stack with no layer, for an unknown cause. So the zero of these shifts is unsure by about that much, and those from the blank were mostly more negative than the measured ones.", "threshold_shift_of_all_cells_V": {"mean": -0.429, "standard_error": 0.064, "cells": 127, "mean_from_the_stack_with_no_layer": -0.161}, "r2SCAN": {"vacuum_step_hafnia_less_silica_eV": -0.38, "slab_gap_eV": 3.713, "highest_filled_state_shares": {"Si": 0.0, "O": 0.93, "Hf": 0.03, "Zr": 0.03, "Sr": 0.0}, "lowest_empty_state_shares": {"Si": 0.36, "O": 0.61, "Hf": 0.0, "Zr": 0.01, "Sr": 0.01}, "threshold_shift_V": -1.236, "largest_force_left_eV_per_angstrom": 0.109, "dopants": {"Sr": {"effective_coordination_number": 5.61, "oxygen_bond_angstrom": 2.587, "share_of_its_oxygens_on_Si": 0.58, "share_of_its_oxygens_on_Hf": 0.25}, "Zr": {"effective_coordination_number": 5.61, "oxygen_bond_angstrom": 2.078, "share_of_its_oxygens_on_Si": 0.32, "share_of_its_oxygens_on_Hf": 0.64}}, "Si_O_Si_bridges": 42, "oxygens_on_one_Si": 11, "O_O_bonds": 0}, "structure_from_the_learned_potentials": {"cell_angstrom": [10.5, 10.5, 29.0], "elements": "Si O Si O O O O O O Si O O O O Si Si O Si O Si O O O O Si O Si Si O O Si O O Si Si Si O O O Si O Si O O O Si Si Si Si O O O O O O O O O O O Si Si O O Si O O Si O O O O Hf O O O O O O O O O O O Hf Hf Hf O Hf O O O O O Hf Hf O O Hf O Hf O O O Hf O O O O Hf Hf O O Hf O O O O Hf Hf O O Hf Hf O O Hf O O Hf O O O Hf Hf O O O Hf O Hf O Hf O O O O O Zr O O Zr O Sr Sr O Zr Zr O Zr O O O Zr O O", "tags": "1110101011001010111000011000011000001001101011011110011011100010000111001111212221121112122211122121222212112221222121112112111221111221122122221111111111111111111111", "positions_angstrom": [[5.096, 9.149, 11.056], [8.842, 9.901, 12.54], [2.715, 7.952, 12.542], [9.895, 1.526, 6.096], [5.881, 1.973, 11.979], [2.95, 8.216, 5.373], [4.086, 8.066, 11.679], [3.954, 6.67, 8.798], [1.09, 10.081, 17.127], [2.401, 9.974, 16.124], [7.539, 0.433, 5.327], [5.524, 9.154, 5.298], [1.473, 7.491, 11.617], [8.316, 4.594, 7.739], [7.916, 9.317, 11.395], [4.426, 3.384, 8.621], [3.279, 1.532, 12.51], [7.008, 5.283, 8.518], [0.512, 1.343, 10.64], [0.412, 2.685, 6.638], [1.203, 8.597, 7.285], [1.874, 0.763, 8.263], [1.94, 2.366, 6.222], [6.384, 6.714, 7.93], [8.417, 6.158, 11.204], [10.326, 4.081, 6.073], [7.068, 9.426, 5.768], [8.041, 10.284, 8.368], [0.317, 2.795, 8.267], [5.665, 8.477, 9.709], [3.208, 0.298, 13.605], [9.375, 7.399, 7.319], [2.1, 6.208, 6.868], [9.219, 7.242, 5.701], [4.06, 9.236, 6.028], [2.875, 1.327, 7.073], [2.108, 0.506, 14.862], [3.12, 4.274, 8.293], [8.546, 5.795, 5.376], [9.918, 9.973, 16.998], [6.386, 9.349, 12.025], [1.636, 7.568, 6.095], [8.177, 7.751, 11.071], [5.764, 4.244, 8.268], [7.434, 5.438, 10.082], [4.473, 1.634, 11.318], [8.265, 1.59, 6.204], [5.131, 7.702, 8.42], [0.652, 6.866, 10.412], [4.225, 2.769, 10.15], [7.86, 10.147, 9.956], [0.289, 7.352, 5.168], [3.415, 0.221, 6.029], [9.963, 5.871, 10.79], [5.982, 4.579, 13.671], [9.588, 9.929, 8.032], [7.705, 3.85, 15.354], [4.451, 0.107, 10.717], [4.249, 5.215, 15.518], [7.849, 1.303, 7.783], [10.303, 8.498, 8.082], [2.657, 5.803, 8.342], [1.539, 5.946, 9.448], [7.112, 9.356, 7.4], [8.732, 4.411, 6.195], [4.313, 8.902, 7.579], [8.168, 8.371, 5.167], [0.839, 1.579, 9.175], [2.449, 9.536, 12.903], [0.063, 8.143, 9.607], [4.19, 2.051, 7.719], [7.878, 3.098, 5.702], [2.449, 10.27, 19.098], [3.791, 6.452, 17.616], [0.631, 5.968, 20.228], [7.675, 5.688, 20.234], [0.713, 4.356, 23.832], [3.852, 0.809, 20.104], [4.214, 4.356, 23.832], [0.714, 9.605, 23.833], [9.466, 1.947, 21.823], [6.154, 7.816, 18.582], [6.854, 1.833, 17.608], [7.714, 9.604, 23.832], [4.842, 8.384, 17.186], [4.003, 4.274, 17.353], [5.94, 6.095, 19.288], [4.216, 9.604, 23.832], [2.436, 6.783, 19.209], [5.965, 9.922, 22.013], [5.963, 1.949, 21.823], [9.466, 9.921, 22.012], [6.036, 5.001, 17.558], [2.867, 8.464, 15.855], [9.484, 4.902, 19.621], [2.464, 8.454, 23.403], [4.211, 7.164, 23.77], [1.307, 6.797, 17.411], [9.465, 3.205, 23.405], [8.13, 3.198, 19.643], [4.215, 5.79, 22.302], [7.717, 4.355, 23.833], [7.717, 7.163, 23.773], [4.216, 1.915, 23.779], [9.818, 8.348, 19.93], [2.464, 4.674, 22.014], [3.5, 8.584, 18.912], [0.77, 0.55, 20.232], [9.465, 4.669, 22.01], [5.965, 3.204, 23.406], [9.465, 8.454, 23.404], [6.184, 9.787, 16.712], [0.715, 7.163, 23.776], [4.216, 0.542, 22.307], [2.459, 7.2, 21.819], [4.152, 5.974, 20.192], [0.715, 1.914, 23.778], [9.243, 6.984, 18.721], [6.245, 5.507, 15.453], [0.838, 3.327, 17.432], [2.466, 1.952, 21.824], [6.988, 1.426, 14.842], [9.558, 1.526, 19.676], [2.465, 3.206, 23.407], [0.308, 3.245, 19.71], [2.14, 1.856, 18.311], [2.771, 2.803, 19.908], [5.966, 4.672, 22.014], [5.966, 7.198, 21.821], [6.449, 2.191, 19.537], [4.689, 3.27, 19.337], [9.853, 1.812, 17.74], [8.36, 5.643, 12.714], [7.716, 0.54, 22.305], [0.714, 5.791, 22.303], [1.181, 8.535, 19.646], [5.776, 7.432, 15.622], [7.715, 1.913, 23.775], [0.716, 0.542, 22.306], [9.802, 4.684, 17.672], [7.717, 5.789, 22.303], [9.468, 7.197, 21.821], [5.965, 8.455, 23.402], [2.466, 9.926, 22.015], [3.612, 10.448, 17.127], [9.285, 0.348, 15.764], [9.43, 9.908, 18.587], [2.804, 6.906, 13.722], [5.393, 0.981, 16.068], [8.312, 6.229, 15.429], [8.912, 3.012, 13.129], [6.92, 2.93, 13.389], [9.569, 8.539, 16.346], [7.537, 9.003, 14.752], [10.427, 1.067, 13.033], [7.701, 0.702, 20.21], [9.341, 4.741, 14.316], [2.495, 6.3, 15.616], [2.143, 4.303, 16.309], [8.47, 2.192, 16.235], [4.425, 2.61, 16.438], [0.406, 5.911, 15.022], [10.233, 3.136, 15.562], [9.901, 6.626, 16.736], [4.6, 0.085, 14.344], [2.404, 4.457, 18.78]]}, "structure_after_r2SCAN": {"cell_angstrom": [10.5, 10.5, 29.0], "elements": "Si O Si O O O O O O Si O O O O Si Si O Si O Si O O O O Si O Si Si O O Si O O Si Si Si O O O Si O Si O O O Si Si Si Si O O O O O O O O O O O Si Si O O Si O O Si O O O O Hf O O O O O O O O O O O Hf Hf Hf O Hf O O O O O Hf Hf O O Hf O Hf O O O Hf O O O O Hf Hf O O Hf O O O O Hf Hf O O Hf Hf O O Hf O O Hf O O O Hf Hf O O O Hf O Hf O Hf O O O O O Zr O O Zr O Sr Sr O Zr Zr O Zr O O O Zr O O", "tags": "1110101011001010111000011000011000001001101011011110011011100010000111001111212221121112122211122121222212112221222121112112111221111221122122221111111111111111111111", "positions_angstrom": [[5.051, 9.213, 11.027], [8.752, 10.0, 12.537], [2.617, 8.104, 12.494], [9.895, 1.526, 6.096], [5.787, 2.122, 12.023], [2.95, 8.216, 5.373], [3.986, 8.183, 11.63], [3.954, 6.67, 8.798], [0.757, 10.516, 17.008], [2.076, 10.34, 16.027], [7.539, 0.433, 5.327], [5.524, 9.154, 5.298], [1.421, 7.5, 11.602], [8.316, 4.594, 7.739], [7.871, 9.387, 11.379], [4.426, 3.384, 8.621], [3.146, 1.658, 12.374], [6.991, 5.298, 8.485], [0.448, 1.343, 10.632], [0.412, 2.685, 6.638], [1.203, 8.597, 7.285], [1.874, 0.763, 8.263], [1.94, 2.366, 6.222], [6.366, 6.726, 7.89], [8.346, 6.264, 11.14], [10.326, 4.081, 6.073], [7.068, 9.426, 5.768], [8.041, 10.284, 8.368], [0.317, 2.795, 8.267], [5.635, 8.5, 9.704], [2.997, 0.469, 13.499], [9.375, 7.399, 7.319], [2.1, 6.208, 6.868], [9.219, 7.242, 5.701], [4.06, 9.236, 6.028], [2.875, 1.327, 7.073], [1.826, 0.769, 14.674], [3.12, 4.274, 8.293], [8.546, 5.795, 5.376], [9.589, 10.4, 16.899], [6.336, 9.371, 12.01], [1.636, 7.568, 6.095], [8.17, 7.856, 10.951], [5.764, 4.244, 8.268], [7.391, 5.501, 10.038], [4.426, 1.714, 11.311], [8.265, 1.59, 6.204], [5.123, 7.705, 8.421], [0.622, 6.859, 10.399], [4.203, 2.823, 10.133], [7.81, 10.224, 9.948], [0.289, 7.352, 5.168], [3.415, 0.221, 6.029], [9.899, 5.91, 10.799], [5.684, 4.976, 13.592], [9.588, 9.929, 8.032], [7.406, 4.262, 15.289], [4.474, 0.195, 10.692], [3.962, 5.556, 15.49], [7.849, 1.303, 7.783], [10.303, 8.498, 8.082], [2.657, 5.803, 8.342], [1.518, 5.942, 9.438], [7.112, 9.356, 7.4], [8.732, 4.411, 6.195], [4.313, 8.902, 7.579], [8.168, 8.371, 5.167], [0.83, 1.576, 9.18], [2.305, 9.685, 12.789], [0.057, 8.143, 9.596], [4.19, 2.051, 7.719], [7.878, 3.098, 5.702], [2.085, 10.711, 19.016], [3.459, 6.844, 17.55], [0.27, 6.427, 20.154], [7.316, 6.168, 20.16], [0.337, 4.847, 23.757], [3.465, 1.261, 20.034], [3.838, 4.847, 23.757], [0.338, 10.096, 23.758], [9.09, 2.438, 21.748], [5.782, 8.205, 18.526], [6.524, 2.241, 17.525], [7.338, 10.095, 23.757], [4.513, 8.781, 17.116], [3.685, 4.631, 17.294], [5.563, 6.487, 19.223], [3.839, 10.096, 23.757], [2.073, 7.219, 19.136], [5.589, 10.413, 21.938], [5.587, 2.44, 21.748], [9.089, 10.412, 21.937], [5.723, 5.384, 17.503], [2.532, 8.83, 15.786], [9.119, 5.368, 19.553], [2.087, 8.945, 23.328], [3.835, 7.655, 23.695], [0.968, 7.226, 17.356], [9.089, 3.696, 23.33], [7.769, 3.664, 19.555], [3.839, 6.28, 22.227], [7.34, 4.846, 23.758], [7.341, 7.654, 23.698], [3.84, 2.406, 23.704], [9.436, 8.833, 19.848], [2.088, 5.165, 21.939], [3.126, 9.021, 18.805], [0.407, 1.02, 20.151], [9.089, 5.16, 21.935], [5.589, 3.695, 23.331], [9.089, 8.945, 23.329], [5.872, 10.187, 16.692], [0.338, 7.654, 23.702], [3.84, 1.034, 22.232], [2.083, 7.691, 21.744], [3.774, 6.425, 20.128], [0.339, 2.405, 23.703], [8.895, 7.457, 18.642], [5.928, 5.892, 15.385], [0.491, 3.775, 17.388], [2.09, 2.443, 21.749], [6.652, 1.846, 14.783], [9.196, 1.988, 19.603], [2.088, 3.697, 23.332], [-0.054, 3.702, 19.643], [1.789, 2.296, 18.233], [2.389, 3.249, 19.84], [5.59, 5.163, 21.939], [5.589, 7.689, 21.746], [6.103, 2.649, 19.439], [4.335, 3.718, 19.273], [9.498, 2.274, 17.676], [8.137, 5.806, 12.643], [7.34, 1.03, 22.23], [0.338, 6.282, 22.228], [0.798, 8.995, 19.561], [5.461, 7.819, 15.563], [7.338, 2.404, 23.7], [0.34, 1.033, 22.231], [9.456, 5.146, 17.608], [7.341, 6.28, 22.228], [9.092, 7.688, 21.746], [5.588, 8.946, 23.328], [2.09, 10.417, 21.94], [3.266, 10.866, 17.016], [8.99, 0.79, 15.667], [9.084, 10.369, 18.478], [2.715, 7.148, 13.733], [5.076, 1.356, 16.002], [8.034, 6.628, 15.341], [8.69, 3.281, 13.176], [6.692, 3.355, 13.319], [9.22, 8.974, 16.256], [7.187, 9.383, 14.681], [10.151, 1.339, 13.033], [7.337, 1.164, 20.131], [9.116, 5.1, 14.32], [2.198, 6.657, 15.596], [1.837, 4.677, 16.249], [8.127, 2.595, 16.165], [4.102, 2.974, 16.368], [0.134, 6.326, 14.973], [9.936, 3.557, 15.538], [9.572, 7.07, 16.676], [4.356, 0.301, 14.308], [2.04, 4.888, 18.706]]}, "run_times": ["melt and quench of 2 cells with the learned potential PET-MAD, 64 runs (166 atoms): 2,000 to 5,212 s each on 4 vCPUs (AMD EPYC, Intel Xeon).", "r²SCAN relaxation, 128 runs (166 atoms): 101 to 847 s each on 16 vCPUs (AMD EPYC, Intel Xeon).", "HSE06 single point, 4 runs (166 atoms): 490 to 643 s each on 16 vCPUs (AMD EPYC)."]}